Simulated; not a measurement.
{"formula": "KNO3", "space_group": "Pnma", "property": "the electronic and static permittivities, Born charges and optical vibrations at Γ", "method": {"name": "the dielectric response, starting from the crystal as relaxed in PBEsol", "program": "our DFT code", "run_in": "PBEsol", "as_run": ["Our DFT code calculated the response to a field and the vibrations at Γ by perturbation theory in PBEsol, for the relaxed crystal."], "by_quantity": ["birefringence: PBEsol, of the electrons alone, at long wavelengths; in size", "refractive index: PBEsol, of the electrons alone, at long wavelengths"], "in_general": "Perturbation theory gives the electronic permittivity and, except in most magnets, the Born charges. Where it can't take the ground state's functional, another stands in. Harmonic vibrations give the ions' part. Against measurements, r²SCAN's electronic permittivity was typically 5% off (HSE06's 2%), at worst 31% high or 66% low, and the top frequency 3%. Across 120 crystals, r²SCAN's static permittivity was typically 4% off below 20, and 21% above. Our DFT code gives the electrons' response and force constants. A repeat uses VASP. Our own scripts take slopes where runs give only forces or Berry phases, impose symmetry and sum rules, find the modes, and apply Gonze and Lee's formulas."}, "notes": ["Our DFT code calculated the response to a field and the vibrations at Γ by perturbation theory in PBEsol, for the relaxed crystal."], "structure": {"cell": {"a": 6.366, "b": 5.405, "c": 9.156}, "sites": [["K", "4c", 0.2461, 0.25, 0.0833], ["N", "4c", 0.0895, 0.25, 0.7457], ["O", "4c", 0.0932, 0.25, 0.6085], ["O", "8d", 0.0898, 0.0486, 0.8144]], "relaxed_in": "PBEsol", "starting_structure": "a measured one from the Crystallography Open Database"}, "values": {"electronic_permittivity": 2.13, "static_permittivity": 4.8, "refractive_index": 1.46, "birefringence": 0.172, "lowest_optical_vibration_at_Γ_in_cm⁻¹": 55, "highest_vibration_at_Γ_without_the_longitudinal_shift_in_cm⁻¹": 1448, "highest_vibration_at_Γ_with_the_longitudinal_shift_in_cm⁻¹": 1453}, "notes_on_the_results": {"notes": ["Electronic permittivity ε∞, with the ions held: 1.81 along a, 2.30 along b and 2.30 along c, with a mean of 2.13. Well below the gap and above the vibrations, the mean gives a refractive index of 1.460, and the birefringence is 0.172.", "Born charges in e, as means over directions: K +1.20, N +1.68 (principal values +0.18, +2.41 and +2.44), O1 −0.96 (principal values −1.75, −0.70 and −0.43), O2 −0.96 (principal values −1.75, −0.70 and −0.43).", "Static permittivity, with the ions free and the cell held: 4.45 along a, 4.99 along b and 4.88 along c, with a mean of 4.77. Of the 2.64 that the ions add to the mean, 0.87 comes from the vibration at 109 cm⁻¹ (kinetic energy 62% K and 29% O), 0.76 from that at 138 cm⁻¹ (58% K and 34% O) and 0.71 from that at 143 cm⁻¹ (60% K and 32% O). The polar vibrations' mean frequency, weighted by what each adds and taken over inverse squares, is 130 cm⁻¹. That leaves out those under 109 cm⁻¹, which together add only 0.10.", "Optical vibrations at Γ, without the longitudinal shift, run from 55 to 1448 cm⁻¹, and number 57. The lowest one's kinetic energy is 59% O, 27% K and 13% N, and the highest one's 70% N and 30% O. With the field that a long polar wave brings, the highest frequency in any direction is 1453 cm⁻¹."]}, "run_times": {"this_calculation": ["Our DFT code, PBEsol DFPT Γ-point phonons, permittivity and Born charges with their ground state (20 atoms, 48 k-points, further k-points of its own for the field's response): 61 s on 16 vCPUs (Intel Xeon)."]}}